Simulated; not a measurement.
{"formula": "Cs2Ga3", "space_group": "I4/mmm", "property": "electric field gradients and quadrupole couplings", "method": {"name": "r²SCAN", "program": "dft", "known_error": "In our tests on 74 crystals, 83 quadrupole couplings of various elements lay typically 10% from the measured ones, and within 25% four times in five, though small ones can be far off."}, "notes": ["The gradients are for atoms at rest. Vzz is the tensor's principal value of largest size. A coupling is the size of eQVzz/h, for the isotope's tabulated quadrupole moment Q (Stone, IAEA, INDC(NDS)-0833, 2021). A site's number counts its element's sites in the structure's order."], "caution": "The crystal's structure or ground state is in some doubt; see the notes after the results.", "values": {"sites": {"Cs1": {"Vzz_1e21_V_per_m2": -3.29, "asymmetry": 0.0, "isotope": "133Cs", "quadrupole_coupling_size_MHz": 0.273, "highest_NQR_line_MHz": 0.059}, "Cs2": {"Vzz_1e21_V_per_m2": 7.44, "asymmetry": 0.0, "isotope": "133Cs", "quadrupole_coupling_size_MHz": 0.617, "highest_NQR_line_MHz": 0.132}, "Ga1": {"Vzz_1e21_V_per_m2": -6.89, "asymmetry": 0.0, "Vzz_axis": "along c", "isotope": "69Ga", "quadrupole_coupling_size_MHz": 28.5, "highest_NQR_line_MHz": 14.2}, "Ga2": {"Vzz_1e21_V_per_m2": -2.04, "asymmetry": 0.66, "Vzz_axis": "at right angles to c (towards a neighbouring Ga)", "isotope": "69Ga", "quadrupole_coupling_size_MHz": 8.42, "highest_NQR_line_MHz": 4.5}}}, "structure": {"cell": {"a": 6.216, "c": 16.609}, "sites": [["Cs", "4d", 0, 0.5, 0.25], ["Cs", "4e", 0, 0, 0.389], ["Ga", "4e", 0, 0, 0.1226], ["Ga", "8i", 0.2926, 0, 0]], "relaxed_in": "r²SCAN", "starting_structure": "a calculated one, made by putting other elements into a structure from the Materials Project or the Crystallography Open Database and relaxing it with the learned potential PET-OMat"}, "ground_state": {"method": "r²SCAN", "program": "dft", "energy_above_hull_meV_per_atom": 1, "magnetic_order": "none"}, "notes_on_the_results": {"notes": ["By Löwdin's projections, Ga1's p orbital along the axis of Vzz holds 0.80 electrons, and the two across it 0.61 each on average; Ga2's p orbital along the axis of Vzz holds 0.73 electrons, and the two across it 0.69 each on average. These counts move charge from anions to cations, so they compare only between sites with like neighbours, and to about 0.03 electron. In our tests an imbalance of under 0.2 electron followed the gradient poorly.", "The remaining notes are on the crystal's structure and ground state.", "In r²SCAN, a gap as narrow as this crystal's is often half the real one, or less."]}, "run_times": {"this_property": ["r²SCAN single point with electric field gradients, 2 runs (10 atoms): 11 s (576 k-points) and 33 s (1,600 k-points) on 16 vCPUs (Intel Xeon).", "r²SCAN single point (10 atoms, 256 k-points): 27 s on 4 vCPUs (Intel Xeon).", "Together these used 14 vCPU-minutes."]}}